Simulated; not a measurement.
{"material": "amorphous In₀.₈Ga₀.₂O₁.₅ on InP", "family": "amorphous insulators on silicon, germanium and other cubic channels", "design": {"channel": "InP", "host": "In", "guest": "Ga", "share": 0.2, "nitrogen": 0}, "what": "one periodic stack of amorphous In₀.₈Ga₀.₂O₁.₅ and InP(001), with two interfaces", "formula": "Ga13In101O111P40", "method": "A stack is periodic, with two abrupt interfaces on InP(001), and has no native oxide, interlayer, hydrogen or fixed charge. Both of the channel's faces end in In. The insulator has just enough extra anions to take the electrons of the faces' cut bonds. The insulator was melted and quenched between the faces by the learned potential PET-MAD, with every mass set to 25 u, under restraints that keep the channel whole, its back bonds free of anions, the anions apart and the film unpolarised. Then r²SCAN relaxed it for up to about eight steps at one k-point, with the channel's inner planes held, and lined up the two sides by the potentials at their atoms. The insulator's edges are medians over 6 cells of the glass alone, which PET-MAD quenched and r²SCAN relaxed. They are from PBE0 with 1/ε∞ of exact exchange, in one snapshot of PET-MAD's zero-point and 300 K vibrations. The channel's edges are HSE06's at r²SCAN's lattice, with the valence edge raised as spin–orbit coupling raises r²SCAN's. The code is our DFT code, but for the channel's lattice and spin–orbit shift and the glass's ε∞, which are VASP's.", "check_against_measurements": {"summary": "This method failed its check, against internal photoemission from one group on 12 channels and photoemission from seven groups on silicon. Between channels, a change in the insulator's conduction edge over the channel's valence edge was 0.68 eV off (root mean square), where 0.5 was allowed and predicting no change gives 0.70. A change of insulator was 0.69 eV off for electrons, against 0.64, and 0.87 for holes, against 0.92. Without silica, both were about twice as far off as predicting no change. Against internal photoemission, the conduction edges of insulators other than silica lay 0.5 eV too low on silicon, on average, and 0.5 eV too high on germanium. Barriers for holes were 0.7 eV too high on average, and Al₂O₃'s and HfO₂'s on silicon 0.9 to 2.3 eV too high. Nine of the alloy channels weren't compared, SiGe among them. The channel's gap, which the barrier for electrons subtracts, is unchecked, as are the density, the permittivity and the bonds.", "properties": {}}, "caveats": ["The potential feels no long-range field, and it sets where the ions near the interface end up, and so the interface's dipole. Melting eight pairs again in r²SCAN moved their mean barriers by up to 0.7 eV, and the standard errors leave that out.", "A stack has a gap if r²SCAN gives it over 0.3 eV at its one k-point. The others are averaged in, and the mean is unsound if they are the majority.", "By our own rule, a cell is partly crystallised if its cations' strongest Bragg peak is over half a perfect crystal's. Glassy ones have 0.15 to 0.4 of it, and some lie between.", "The hybrid's gaps of these glasses can miss those of real films by about 2 eV either way. Silica's is 9.9 eV against a measured 8.9 (Afanas'ev and Stesmans, 2000)."], "this_stack": {"electron_barrier_ev": -1.261, "hole_barrier_ev": 2.729, "r2scan_gap_at_one_k_point_ev": 0.026}, "mean_of_all_stacks": {"electron_barrier_ev": -1.061, "hole_barrier_ev": 2.53, "percent_with_a_gap": 60.0}, "partly_crystallised": false, "strongest_bragg_peak_of_the_cations": 0.28, "mean_atom_of_the_channel_faces": {"bonds_to_insulator_anions": 2.75, "bonds_to_insulator_cations": 0.125, "bonds_along_the_face": 0.0, "share_with_under_four_bonds": 0.0}, "largest_force_left_ev_angstrom": 0.08, "quench_ps": 13.8, "structure_from_learned_potential": {"lattice_angstrom": [[11.81, 0.0, 0.0], [0.0, 11.81, 0.0], [0.0, 0.0, 34.378]], "sites_fractional": [["In", 0.0091, 0.0116, 0.4314], ["In", 0.2254, 0.2425, 0.437], ["In", 0.0389, 0.5088, 0.4276], ["In", 0.2596, 0.7554, 0.4352], ["In", 0.4995, 0.0059, 0.426], ["In", 0.7273, 0.2381, 0.4428], ["In", 0.5393, 0.4681, 0.4399], ["In", 0.7278, 0.7228, 0.4214], ["P", 0.1326, 0.3692, 0.3831], ["P", 0.3633, 0.1274, 0.3875], ["P", 0.1255, 0.8726, 0.3886], ["P", 0.3854, 0.6201, 0.3923], ["P", 0.6312, 0.3581, 0.3858], ["P", 0.8695, 0.13, 0.3907], ["P", 0.6224, 0.8741, 0.3849], ["P", 0.888, 0.6238, 0.3849], ["In", 0.9937, 0.2475, 0.3445], ["In", 0.2472, 0.9981, 0.3446], ["In", 0.0034, 0.754, 0.3431], ["In", 0.2591, 0.5073, 0.3449], ["In", 0.4946, 0.2457, 0.3446], ["In", 0.7552, 0.0035, 0.3449], ["In", 0.4922, 0.7444, 0.3442], ["In", 0.7516, 0.4971, 0.3455], ["P", 0.125, 0.125, 0.3006], ["P", 0.375, 0.375, 0.3006], ["P", 0.125, 0.625, 0.3006], ["P", 0.375, 0.875, 0.3006], ["P", 0.625, 0.125, 0.3006], ["P", 0.875, 0.375, 0.3006], ["P", 0.625, 0.625, 0.3006], ["P", 0.875, 0.875, 0.3006], ["In", 0.0, 0.0, 0.2576], ["In", 0.25, 0.25, 0.2576], ["In", 0.0, 0.5, 0.2576], ["In", 0.25, 0.75, 0.2576], ["In", 0.5, 0.0, 0.2576], ["In", 0.75, 0.25, 0.2576], ["In", 0.5, 0.5, 0.2576], ["In", 0.75, 0.75, 0.2576], ["P", 0.125, 0.375, 0.2147], ["P", 0.375, 0.125, 0.2147], ["P", 0.125, 0.875, 0.2147], ["P", 0.375, 0.625, 0.2147], ["P", 0.625, 0.375, 0.2147], ["P", 0.875, 0.125, 0.2147], ["P", 0.625, 0.875, 0.2147], ["P", 0.875, 0.625, 0.2147], ["In", 0.0, 0.25, 0.1718], ["In", 0.25, 0.0, 0.1718], ["In", 0.0, 0.75, 0.1718], ["In", 0.25, 0.5, 0.1718], ["In", 0.5, 0.25, 0.1718], ["In", 0.75, 0.0, 0.1718], ["In", 0.5, 0.75, 0.1718], ["In", 0.75, 0.5, 0.1718], ["P", 0.125, 0.125, 0.1288], ["P", 0.375, 0.375, 0.1288], ["P", 0.125, 0.625, 0.1288], ["P", 0.375, 0.875, 0.1288], ["P", 0.625, 0.125, 0.1288], ["P", 0.875, 0.375, 0.1288], ["P", 0.625, 0.625, 0.1288], ["P", 0.875, 0.875, 0.1288], ["In", 0.9998, 0.0022, 0.0857], ["In", 0.2518, 0.251, 0.0855], ["In", 0.005, 0.498, 0.0832], ["In", 0.2523, 0.7437, 0.0838], ["In", 0.5038, 0.9979, 0.0866], ["In", 0.7602, 0.245, 0.082], ["In", 0.5056, 0.4957, 0.0831], ["In", 0.7501, 0.7466, 0.0838], ["P", 0.1383, 0.378, 0.0401], ["P", 0.3868, 0.1307, 0.0465], ["P", 0.1264, 0.8786, 0.0427], ["P", 0.3751, 0.616, 0.04], ["P", 0.6327, 0.3697, 0.0399], ["P", 0.9017, 0.1316, 0.0382], ["P", 0.6276, 0.8777, 0.0428], ["P", 0.8789, 0.6233, 0.0399], ["In", 0.0409, 0.2654, 0.9853], ["In", 0.257, 0.012, 0.0052], ["In", 0.9802, 0.7774, 0.0016], ["In", 0.2839, 0.464, 0.9908], ["In", 0.5247, 0.2258, 0.9963], ["In", 0.7648, 0.0008, 0.0034], ["In", 0.4896, 0.759, 0.0012], ["In", 0.7548, 0.495, 0.9949], ["Ga", 0.4345, 0.8729, 0.6616], ["O", 0.6628, 0.542, 0.8312], ["O", 0.153, 0.0899, 0.4572], ["O", 0.8021, 0.1247, 0.7113], ["In", 0.0855, 0.2028, 0.7277], ["Ga", 0.7915, 0.1925, 0.8451], ["O", 0.3245, 0.9582, 0.8965], ["Ga", 0.7135, 0.6837, 0.8458], ["In", 0.5216, 0.5013, 0.7924], ["O", 0.5555, 0.1421, 0.7317], ["O", 0.5783, 0.966, 0.9043], ["O", 0.1628, 0.0245, 0.5506], ["In", 0.6178, 0.1306, 0.9181], ["O", 0.2656, 0.6028, 0.9506], ["In", 0.0967, 0.1593, 0.5895], ["O", 0.9647, 0.4456, 0.8373], ["Ga", 0.0002, 0.6047, 0.8466], ["O", 0.1702, 0.6055, 0.4608], ["O", 0.7682, 0.2105, 0.7881], ["In", 0.6683, 0.0322, 0.5784], ["O", 0.7617, 0.3446, 0.8608], ["O", 0.2528, 0.9842, 0.7573], ["O", 0.4208, 0.457, 0.7062], ["O", 0.4775, 0.8703, 0.7467], ["In", 0.3958, 0.5608, 0.6566], ["In", 0.6397, 0.0713, 0.6834], ["O", 0.6368, 0.1375, 0.8483], ["Ga", 0.4401, 0.9425, 0.9338], ["O", 0.0604, 0.8534, 0.777], ["In", 0.8906, 0.1259, 0.5194], ["In", 0.4164, 0.0456, 0.752], ["O", 0.2566, 0.1184, 0.6204], ["In", 0.9146, 0.0522, 0.6559], ["O", 0.6471, 0.9361, 0.5258], ["In", 0.3381, 0.3592, 0.8463], ["In", 0.0772, 0.6807, 0.5103], ["O", 0.8404, 0.8793, 0.7553], ["O", 0.3425, 0.8844, 0.6186], ["In", 0.3562, 0.0463, 0.5742], ["Ga", 0.059, 0.9157, 0.5694], ["In", 0.8045, 0.4538, 0.8145], ["In", 0.5029, 0.8461, 0.5116], ["O", 0.7392, 0.0476, 0.6351], ["O", 0.4396, 0.5478, 0.481], ["O", 0.5871, 0.8942, 0.6748], ["O", 0.1261, 0.7719, 0.5651], ["In", 0.8062, 0.3042, 0.7292], ["O", 0.1048, 0.3442, 0.7715], ["O", 0.0076, 0.7767, 0.862], ["O", 0.0763, 0.5233, 0.5486], ["O", 0.2323, 0.7282, 0.8826], ["In", 0.292, 0.8212, 0.7341], ["In", 0.9951, 0.3558, 0.6455], ["In", 0.2478, 0.9845, 0.4958], ["Ga", 0.4758, 0.5269, 0.5333], ["O", 0.4831, 0.2272, 0.6602], ["O", 0.9726, 0.3253, 0.7038], ["In", 0.2077, 0.4761, 0.5895], ["In", 0.9857, 0.3789, 0.5094], ["In", 0.8435, 0.0531, 0.7684], ["In", 0.7801, 0.5827, 0.4968], ["O", 0.2499, 0.2556, 0.71], ["O", 0.5308, 0.6609, 0.7699], ["O", 0.1672, 0.8247, 0.4831], ["Ga", 0.9718, 0.1318, 0.8915], ["O", 0.6291, 0.345, 0.4827], ["O", 0.9531, 0.1997, 0.6247], ["In", 0.6573, 0.6747, 0.9329], ["O", 0.6878, 0.5639, 0.4443], ["O", 0.0611, 0.5463, 0.8952], ["O", 0.4919, 0.7722, 0.9376], ["In", 0.748, 0.8048, 0.649], ["O", 0.1753, 0.1358, 0.97], ["In", 0.3549, 0.0651, 0.8472], ["O", 0.9122, 0.9629, 0.5557], ["O", 0.7614, 0.7554, 0.8921], ["In", 0.9112, 0.8303, 0.8108], ["O", 0.3145, 0.5241, 0.5439], ["Ga", 0.1444, 0.6537, 0.9223], ["O", 0.3511, 0.9735, 0.6911], ["In", 0.6969, 0.352, 0.5433], ["O", 0.06, 0.982, 0.6184], ["In", 0.2752, 0.4722, 0.4853], ["In", 0.194, 0.9754, 0.6598], ["O", 0.8923, 0.8781, 0.67], ["O", 0.6001, 0.3668, 0.7628], ["O", 0.8974, 0.9894, 0.4779], ["O", 0.0161, 0.232, 0.5424], ["O", 0.5854, 0.1282, 0.4581], ["O", 0.0463, 0.7545, 0.9443], ["O", 0.5148, 0.37, 0.8376], ["Ga", 0.0996, 0.3914, 0.9021], ["O", 0.1563, 0.8092, 0.6917], ["O", 0.9577, 0.1971, 0.8412], ["O", 0.3539, 0.215, 0.8805], ["O", 0.4495, 0.1107, 0.9485], ["O", 0.0, 0.2698, 0.9178], ["In", 0.98, 0.8266, 0.7204], ["O", 0.2497, 0.6243, 0.6253], ["O", 0.8435, 0.4549, 0.541], ["O", 0.1832, 0.0144, 0.836], ["Ga", 0.126, 0.9923, 0.7871], ["O", 0.4652, 0.7004, 0.5505], ["O", 0.9471, 0.5359, 0.4773], ["In", 0.0236, 0.5143, 0.7499], ["O", 0.5129, 0.1192, 0.5876], ["In", 0.6122, 0.4308, 0.8864], ["In", 0.2566, 0.6215, 0.8226], ["In", 0.6373, 0.9553, 0.8472], ["In", 0.8176, 0.8673, 0.5154], ["O", 0.8567, 0.8754, 0.9697], ["O", 0.3734, 0.8998, 0.981], ["O", 0.858, 0.6557, 0.8224], ["In", 0.1123, 0.637, 0.6699], ["O", 0.4729, 0.9574, 0.8175], ["O", 0.1623, 0.3372, 0.8563], ["O", 0.6354, 0.5547, 0.5371], ["O", 0.6375, 0.6429, 0.9897], ["O", 0.4002, 0.3403, 0.9724], ["In", 0.3886, 0.6488, 0.9089], ["O", 0.5432, 0.5901, 0.6266], ["In", 0.3066, 0.2207, 0.9395], ["O", 0.3255, 0.755, 0.7921], ["In", 0.5724, 0.2283, 0.8003], ["Ga", 0.4805, 0.8025, 0.7967], ["O", 0.3675, 0.3304, 0.4612], ["O", 0.4049, 0.8877, 0.4614], ["In", 0.5687, 0.7363, 0.7173], ["O", 0.3635, 0.1172, 0.5159], ["O", 0.5481, 0.5918, 0.8939], ["In", 0.9237, 0.5781, 0.5786], ["O", 0.3286, 0.5287, 0.867], ["O", 0.339, 0.4677, 0.792], ["O", 0.8134, 0.1453, 0.8993], ["O", 0.0157, 0.5264, 0.6303], ["O", 0.4052, 0.7289, 0.6872], ["In", 0.6251, 0.6789, 0.5811], ["O", 0.6749, 0.8409, 0.5959], ["O", 0.0939, 0.6029, 0.8022], ["O", 0.1328, 0.3707, 0.4735], ["O", 0.6663, 0.1218, 0.977], ["In", 0.4834, 0.2339, 0.4961], ["O", 0.7313, 0.7543, 0.4813], ["O", 0.737, 0.1724, 0.547], ["In", 0.3036, 0.7559, 0.5772], ["In", 0.3007, 0.2633, 0.6523], ["O", 0.0171, 0.9864, 0.9008], ["O", 0.7832, 0.6293, 0.612], ["O", 0.4997, 0.3587, 0.5454], ["O", 0.0191, 0.0995, 0.7717], ["O", 0.7454, 0.5037, 0.9306], ["O", 0.0667, 0.0619, 0.6915], ["O", 0.6995, 0.3762, 0.6874], ["O", 0.3661, 0.4055, 0.622], ["O", 0.6967, 0.6694, 0.6855], ["O", 0.4021, 0.1738, 0.797], ["O", 0.8852, 0.3635, 0.9785], ["O", 0.6713, 0.3795, 0.6045], ["O", 0.3545, 0.8962, 0.5405], ["O", 0.1686, 0.5175, 0.7114], ["In", 0.8146, 0.3271, 0.9254], ["Ga", 0.0461, 0.3172, 0.8213], ["In", 0.9125, 0.8402, 0.9128], ["O", 0.1522, 0.3259, 0.6172], ["In", 0.693, 0.5119, 0.6482], ["In", 0.5159, 0.2982, 0.604], ["O", 0.6167, 0.7902, 0.8268], ["O", 0.6305, 0.3017, 0.9269], ["O", 0.906, 0.7043, 0.5328], ["O", 0.184, 0.3675, 0.9457], ["In", 0.5389, 0.323, 0.7072], ["O", 0.8112, 0.9774, 0.8276], ["In", 0.1632, 0.8945, 0.8801], ["O", 0.8679, 0.2631, 0.4795], ["O", 0.9822, 0.6516, 0.7119], ["O", 0.8602, 0.4484, 0.7591], ["In", 0.2746, 0.408, 0.74]]}, "structure_after_r2scan": {"lattice_angstrom": [[11.81, 0.0, 0.0], [0.0, 11.81, 0.0], [0.0, 0.0, 34.378]], "sites_fractional": [["In", 0.0055, 0.0109, 0.4319], ["In", 0.2201, 0.2406, 0.4375], ["In", 0.0357, 0.508, 0.4287], ["In", 0.2531, 0.7546, 0.4364], ["In", 0.4962, 0.0023, 0.4268], ["In", 0.721, 0.2385, 0.4437], ["In", 0.5336, 0.4677, 0.4408], ["In", 0.727, 0.7188, 0.4211], ["P", 0.1302, 0.3684, 0.3841], ["P", 0.3607, 0.1255, 0.3886], ["P", 0.1218, 0.8721, 0.3892], ["P", 0.3823, 0.6225, 0.393], ["P", 0.6276, 0.3588, 0.3863], ["P", 0.8666, 0.1313, 0.3915], ["P", 0.6219, 0.8731, 0.3859], ["P", 0.8874, 0.6212, 0.3855], ["In", 0.9927, 0.2463, 0.3445], ["In", 0.2464, 0.9965, 0.3447], ["In", 0.002, 0.7521, 0.3431], ["In", 0.258, 0.506, 0.3454], ["In", 0.4926, 0.2432, 0.3449], ["In", 0.7542, 0.0029, 0.345], ["In", 0.4923, 0.7445, 0.3444], ["In", 0.7501, 0.4955, 0.3453], ["P", 0.125, 0.125, 0.3006], ["P", 0.375, 0.375, 0.3006], ["P", 0.125, 0.625, 0.3006], ["P", 0.375, 0.875, 0.3006], ["P", 0.625, 0.125, 0.3006], ["P", 0.875, 0.375, 0.3006], ["P", 0.625, 0.625, 0.3006], ["P", 0.875, 0.875, 0.3006], ["In", 0.0, 0.0, 0.2576], ["In", 0.25, 0.25, 0.2576], ["In", 0.0, 0.5, 0.2576], ["In", 0.25, 0.75, 0.2576], ["In", 0.5, 0.0, 0.2576], ["In", 0.75, 0.25, 0.2576], ["In", 0.5, 0.5, 0.2576], ["In", 0.75, 0.75, 0.2576], ["P", 0.125, 0.375, 0.2147], ["P", 0.375, 0.125, 0.2147], ["P", 0.125, 0.875, 0.2147], ["P", 0.375, 0.625, 0.2147], ["P", 0.625, 0.375, 0.2147], ["P", 0.875, 0.125, 0.2147], ["P", 0.625, 0.875, 0.2147], ["P", 0.875, 0.625, 0.2147], ["In", 0.0, 0.25, 0.1718], ["In", 0.25, 0.0, 0.1718], ["In", 0.0, 0.75, 0.1718], ["In", 0.25, 0.5, 0.1718], ["In", 0.5, 0.25, 0.1718], ["In", 0.75, 0.0, 0.1718], ["In", 0.5, 0.75, 0.1718], ["In", 0.75, 0.5, 0.1718], ["P", 0.125, 0.125, 0.1288], ["P", 0.375, 0.375, 0.1288], ["P", 0.125, 0.625, 0.1288], ["P", 0.375, 0.875, 0.1288], ["P", 0.625, 0.125, 0.1288], ["P", 0.875, 0.375, 0.1288], ["P", 0.625, 0.625, 0.1288], ["P", 0.875, 0.875, 0.1288], ["In", 0.9968, 0.0048, 0.086], ["In", 0.2484, 0.2539, 0.0861], ["In", 0.0002, 0.5021, 0.0842], ["In", 0.2495, 0.7455, 0.0843], ["In", 0.4989, 0.0024, 0.0867], ["In", 0.7551, 0.2484, 0.0825], ["In", 0.5005, 0.4995, 0.0834], ["In", 0.7477, 0.7486, 0.0845], ["P", 0.1268, 0.377, 0.0416], ["P", 0.3827, 0.1362, 0.0459], ["P", 0.1204, 0.8783, 0.043], ["P", 0.3658, 0.6151, 0.0396], ["P", 0.6261, 0.373, 0.0404], ["P", 0.8927, 0.1321, 0.0382], ["P", 0.6191, 0.8761, 0.0438], ["P", 0.8745, 0.6262, 0.0397], ["In", 0.0239, 0.2632, 0.9884], ["In", 0.248, 0.0157, 0.0074], ["In", 0.9698, 0.7844, 0.0018], ["In", 0.2651, 0.4646, 0.9924], ["In", 0.5152, 0.2367, 0.9952], ["In", 0.7514, 0.0019, 0.0052], ["In", 0.4787, 0.7614, 0.0023], ["In", 0.7455, 0.5009, 0.9963], ["Ga", 0.4191, 0.8715, 0.6635], ["O", 0.639, 0.5394, 0.8341], ["O", 0.1489, 0.0877, 0.4582], ["O", 0.7786, 0.1257, 0.7115], ["In", 0.067, 0.1974, 0.7288], ["Ga", 0.767, 0.1879, 0.8462], ["O", 0.3006, 0.954, 0.8982], ["Ga", 0.693, 0.6817, 0.8456], ["In", 0.4935, 0.5016, 0.7968], ["O", 0.5345, 0.1438, 0.7369], ["O", 0.5601, 0.9593, 0.9059], ["O", 0.1544, 0.0221, 0.5519], ["In", 0.6009, 0.1241, 0.92], ["O", 0.2372, 0.6013, 0.9517], ["In", 0.0869, 0.1561, 0.5907], ["O", 0.9325, 0.4448, 0.8348], ["Ga", 0.9696, 0.6008, 0.8463], ["O", 0.1672, 0.6035, 0.4619], ["O", 0.7469, 0.2116, 0.7894], ["In", 0.6569, 0.0273, 0.5792], ["O", 0.7356, 0.3392, 0.8619], ["O", 0.2301, 0.9818, 0.7585], ["O", 0.396, 0.4499, 0.7075], ["O", 0.4566, 0.8688, 0.7496], ["In", 0.3824, 0.5575, 0.6583], ["In", 0.613, 0.0819, 0.6824], ["O", 0.6117, 0.1343, 0.8494], ["Ga", 0.4195, 0.9414, 0.9345], ["O", 0.0375, 0.85, 0.778], ["In", 0.883, 0.126, 0.5202], ["In", 0.394, 0.0441, 0.7542], ["O", 0.2458, 0.1158, 0.6223], ["In", 0.898, 0.0497, 0.6559], ["O", 0.6405, 0.9271, 0.5275], ["In", 0.3099, 0.3577, 0.8476], ["In", 0.0672, 0.6759, 0.5107], ["O", 0.8179, 0.879, 0.7556], ["O", 0.3256, 0.8818, 0.6208], ["In", 0.346, 0.0453, 0.5757], ["Ga", 0.0494, 0.9128, 0.5699], ["In", 0.7702, 0.4408, 0.8127], ["In", 0.4929, 0.842, 0.5131], ["O", 0.7235, 0.0444, 0.6364], ["O", 0.4337, 0.5447, 0.4826], ["O", 0.5682, 0.901, 0.6785], ["O", 0.1162, 0.7692, 0.5662], ["In", 0.7917, 0.3018, 0.7278], ["O", 0.0814, 0.3388, 0.7727], ["O", 0.98, 0.775, 0.8624], ["O", 0.0667, 0.5217, 0.5508], ["O", 0.2063, 0.7252, 0.883], ["In", 0.2723, 0.8186, 0.7353], ["In", 0.9814, 0.3528, 0.6454], ["In", 0.2415, 0.9823, 0.4969], ["Ga", 0.4692, 0.52, 0.5345], ["O", 0.4834, 0.2185, 0.6636], ["O", 0.9564, 0.319, 0.7033], ["In", 0.1996, 0.4711, 0.5902], ["In", 0.9801, 0.3803, 0.5111], ["In", 0.8173, 0.0528, 0.7684], ["In", 0.7738, 0.5826, 0.498], ["O", 0.2332, 0.2497, 0.7117], ["O", 0.5056, 0.6582, 0.7721], ["O", 0.1594, 0.8219, 0.4848], ["Ga", 0.9488, 0.1303, 0.8924], ["O", 0.6223, 0.3437, 0.484], ["O", 0.9416, 0.1957, 0.6252], ["In", 0.6335, 0.6681, 0.9329], ["O", 0.6821, 0.5624, 0.4459], ["O", 0.032, 0.5429, 0.8953], ["O", 0.4695, 0.7678, 0.9378], ["In", 0.7254, 0.8118, 0.6519], ["O", 0.1601, 0.1362, 0.9725], ["In", 0.3277, 0.0631, 0.8491], ["O", 0.9029, 0.9614, 0.5566], ["O", 0.7392, 0.7496, 0.8926], ["In", 0.8869, 0.8303, 0.8113], ["O", 0.3084, 0.5107, 0.5452], ["Ga", 0.1174, 0.6491, 0.9222], ["O", 0.3322, 0.9697, 0.6932], ["In", 0.6908, 0.3486, 0.5443], ["O", 0.0469, 0.9782, 0.6192], ["In", 0.2696, 0.4688, 0.4859], ["In", 0.1777, 0.9708, 0.6608], ["O", 0.8759, 0.8766, 0.6706], ["O", 0.5786, 0.3716, 0.7671], ["O", 0.8926, 0.9912, 0.4786], ["O", 0.0084, 0.2316, 0.544], ["O", 0.5804, 0.1263, 0.4591], ["O", 0.0266, 0.7567, 0.9437], ["O", 0.4876, 0.3657, 0.8403], ["Ga", 0.0749, 0.3886, 0.904], ["O", 0.1376, 0.8049, 0.6932], ["O", 0.9333, 0.1941, 0.8421], ["O", 0.3185, 0.2131, 0.8813], ["O", 0.431, 0.1097, 0.947], ["O", 0.9761, 0.267, 0.9187], ["In", 0.9599, 0.825, 0.7212], ["O", 0.2351, 0.6161, 0.6275], ["O", 0.835, 0.4549, 0.5421], ["O", 0.158, 0.0089, 0.8373], ["Ga", 0.1026, 0.9887, 0.7882], ["O", 0.4508, 0.6964, 0.5521], ["O", 0.945, 0.5408, 0.4792], ["In", 0.9997, 0.5152, 0.7519], ["O", 0.5029, 0.1151, 0.5907], ["In", 0.589, 0.4237, 0.8886], ["In", 0.2292, 0.6217, 0.8248], ["In", 0.6116, 0.9529, 0.8482], ["In", 0.8129, 0.8675, 0.5146], ["O", 0.8427, 0.8784, 0.9708], ["O", 0.3648, 0.9027, 0.9833], ["O", 0.8327, 0.6574, 0.8208], ["In", 0.094, 0.6325, 0.6716], ["O", 0.4464, 0.955, 0.82], ["O", 0.1334, 0.3413, 0.8569], ["O", 0.6266, 0.5564, 0.5386], ["O", 0.6282, 0.6478, 0.9906], ["O", 0.3828, 0.3438, 0.9722], ["In", 0.3624, 0.6463, 0.9111], ["O", 0.5292, 0.5829, 0.6277], ["In", 0.2876, 0.2216, 0.9413], ["O", 0.3011, 0.7526, 0.7939], ["In", 0.5463, 0.2258, 0.8015], ["Ga", 0.4547, 0.7999, 0.7991], ["O", 0.3618, 0.3273, 0.4622], ["O", 0.398, 0.8861, 0.463], ["In", 0.5513, 0.7372, 0.7206], ["O", 0.3571, 0.1157, 0.5177], ["O", 0.5186, 0.5788, 0.8985], ["In", 0.9114, 0.5795, 0.5803], ["O", 0.304, 0.5275, 0.8682], ["O", 0.313, 0.4649, 0.7939], ["O", 0.79, 0.142, 0.9005], ["O", 0.9956, 0.5245, 0.6325], ["O", 0.3916, 0.7265, 0.6886], ["In", 0.6106, 0.6777, 0.583], ["O", 0.6427, 0.8414, 0.6004], ["O", 0.0682, 0.602, 0.8034], ["O", 0.1263, 0.3681, 0.4754], ["O", 0.6514, 0.1211, 0.9784], ["In", 0.4773, 0.2312, 0.4966], ["O", 0.7324, 0.7531, 0.4805], ["O", 0.7282, 0.168, 0.5485], ["In", 0.2923, 0.7556, 0.5783], ["In", 0.2904, 0.2586, 0.6547], ["O", 0.9929, 0.9852, 0.9018], ["O", 0.769, 0.632, 0.6134], ["O", 0.4966, 0.3545, 0.5472], ["O", 0.9949, 0.0944, 0.772], ["O", 0.7262, 0.4994, 0.9312], ["O", 0.0488, 0.0572, 0.6923], ["O", 0.6784, 0.3814, 0.69], ["O", 0.3614, 0.3952, 0.6244], ["O", 0.6767, 0.673, 0.6872], ["O", 0.3744, 0.1725, 0.7991], ["O", 0.8705, 0.365, 0.9798], ["O", 0.6669, 0.3755, 0.6064], ["O", 0.3472, 0.8952, 0.5425], ["O", 0.1454, 0.5151, 0.7143], ["In", 0.7928, 0.324, 0.9282], ["Ga", 0.0184, 0.3164, 0.8222], ["In", 0.8878, 0.8382, 0.9136], ["O", 0.142, 0.3246, 0.6194], ["In", 0.682, 0.5129, 0.6494], ["In", 0.5109, 0.2943, 0.6061], ["O", 0.5907, 0.7867, 0.829], ["O", 0.6089, 0.2967, 0.9302], ["O", 0.8975, 0.7048, 0.5349], ["O", 0.1618, 0.3667, 0.9469], ["In", 0.5215, 0.3254, 0.7112], ["O", 0.7846, 0.9769, 0.8281], ["In", 0.1377, 0.8915, 0.8823], ["O", 0.859, 0.2663, 0.482], ["O", 0.9614, 0.6504, 0.7131], ["O", 0.8375, 0.4458, 0.7586], ["In", 0.2502, 0.4033, 0.742]]}, "definitions": "The barrier for holes is the channel's valence edge less the insulator's, and that for electrons is the insulator's conduction edge less the channel's. By our own rule, the glass's valence edge passes over one filled level for every 20 anions, which in oxides usually puts it 0.2 to 0.7 eV under the highest, and with nitrogen can put it further. Its conduction edge passes over up to as many empty levels that are spread over fewer than ten atoms.", "run_times": ["r²SCAN and HSE06 on the channel's crystal in our DFT code (8 atoms): 28 s on 16 vCPUs (AMD EPYC).", "melt, quench and vibrations of the glass with PET-MAD, 6 runs (115 atoms): 1,125 to 2,936 s each on 4 vCPUs (AMD EPYC, Intel Xeon).", "r²SCAN relaxation of the glass in our DFT code, 6 runs (115 atoms): 161 to 411 s each on 16 vCPUs (AMD EPYC, Intel Xeon).", "levels of the glass in our DFT code, once with HSE06 and twice with dielectric-dependent PBE0, 6 runs (115 atoms): 314 to 656 s each on 16 vCPUs (AMD EPYC, Intel Xeon).", "melt and quench of the insulator on the channel with PET-MAD, 10 runs (265 atoms): 1,167 to 1,641 s each on 16 vCPUs (AMD EPYC).", "r²SCAN relaxation of the stack in our DFT code, 10 runs (265 atoms): 251 to 533 s each on 16 vCPUs (AMD EPYC, Intel Xeon)."]}